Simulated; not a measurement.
{"formula": "Mn2FeSnO6", "space_group": "P1", "property": "relaxed structure and formation energy", "method": {"name": "r²SCAN+U (U = 1.7 eV on Mn and 2.5 eV on Fe)", "program": "dft", "known_error": "On oxides and halides with a U in our tests, it missed measured formation enthalpies by 0.03 eV per atom and volumes by 1% on average. Its competing phases and elements may have used any of our builds. Put on one zero, their energies agreed within 0.13 meV per atom in nine of ten, but about one magnetic run in fifty ended in another state."}, "notes": ["A learned potential took the relaxation's first steps, and DFT finished it. No distortion of lower symmetry was looked for, except any that an order of spins or orbitals brings, so the crystal may be unstable against one.", "The values with spin–orbit coupling rest on a further run, with no atom moved and the spins started along c. All the others leave it out.", "The hull is built from a list of measured and predicted phases of these elements, in the same method. Most of those were relaxed by a learned potential and then loosely by DFT, which in a few left the potential's cell as it was.", "The energies of the metals with a U, and of O₂, F₂ and Cl₂, each have a shift that is fitted to measured formation enthalpies.", "A label such as Mn1 counts that element's sites, in the structure's order.", "The formation energy is relative to Mn's fitted energy, Fe's fitted energy, grey Sn and O₂'s fitted energy.", "Our list of phases has no other structure of this formula, so none was compared.", "In our tests on oxides, the gap in r²SCAN with a U missed measured ones by 0.5 eV on average, and was about as often too wide as too narrow.", "r²SCAN+U can choose the wrong magnetic order, or give one to a crystal that really has none."], "caution": "Some of these results are doubtful; see the notes after them.", "structure": {"cell": {"a": 5.2, "b": 5.17, "c": 5.504, "alpha": 89.78, "beta": 117.76, "gamma": 118.32}, "sites": [["Mn", "1a", 0, 0, 0], ["Mn", "1a", -0.017, 0.4958, 0.4709], ["Fe", "1a", 0.5619, 0.7878, 0.3562], ["Sn", "1a", 0.569, 0.2875, 0.8526], ["O", "1a", 0.0875, 0.41, 0.1849], ["O", "1a", 0.0888, 0.2127, 0.6635], ["O", "1a", 0.4743, 0.0664, 0.1502], ["O", "1a", 0.4886, 0.9038, 0.6608], ["O", "1a", 0.7816, 0.5822, 0.6595], ["O", "1a", 0.7654, 0.6746, 0.1784]], "relaxed_in": "r²SCAN+U (U = 1.7 eV on Mn and 2.5 eV on Fe)", "before_relaxation": {"source": "a calculated one from the Alexandria database", "space_group": "P1", "cell": {"a": 5.199, "b": 5.251, "c": 5.588, "alpha": 92.03, "beta": 116.99, "gamma": 117.43}, "sites": [["Mn", "1a", 0, 0, 0], ["Mn", "1a", 0.0091, 0.5045, 0.5078], ["Fe", "1a", 0.5825, 0.8019, 0.3789], ["Sn", "1a", 0.5971, 0.3071, 0.8965], ["O", "1a", 0.0854, 0.3784, 0.2079], ["O", "1a", 0.1186, 0.2386, 0.7062], ["O", "1a", 0.4665, 0.1056, 0.1887], ["O", "1a", 0.5257, 0.9105, 0.7206], ["O", "1a", 0.827, 0.6094, 0.7215], ["O", "1a", 0.8265, 0.7017, 0.2273]]}}, "values": {"formation_energy_eV_per_atom": -1.878, "energy_above_hull_meV_per_atom": 73, "band_gap_eV": 0.58, "gap_is_direct": false, "least_direct_gap_eV": 0.81, "density_g_per_cm3": 5.71, "volume_Å3_per_atom": 11.07, "magnetic_order": "ferrimagnetic", "kind_of_order_is_decided_in_this_method": true, "net_moment_μB_per_formula_unit": 4.0, "formation_energy_with_spin_orbit_eV_per_atom": -1.875, "band_gap_with_spin_orbit_eV": 0.58, "dimensions_of_bonding": 3, "is_polar": true, "nearest_neighbours_Å": {"Fe–O": 1.92, "Mn–O": 1.94, "Sn–O": 2.01}, "neighbours": {"Mn1": "6 O at 2.05 to 2.28 Å [MnO₆ octahedron, uneven bonds, angles 75 to 107°]", "Mn2": "6 O at 1.94 to 2.27 Å [MnO₆ octahedron, uneven bonds, angles 79 to 104°]", "Fe": "6 O at 1.92 to 2.28 Å [FeO₆ octahedron, uneven bonds, angles 79 to 103°]", "Sn": "6 O at 2.01 to 2.19 Å [SnO₆ octahedron, angles 74 to 103°]", "O1, O3, O4 and O6": "2 Mn at 2.00 to 2.27 Å, 1 Fe at 1.92 to 2.03 Å and 1 Sn at 2.01 to 2.19 Å", "O2 and O5": "2 Mn (1 at 1.94 to 1.96 and 1 at 2.27 to 2.28 Å), 1 Sn at 2.03 to 2.04 Å and 1 Fe at 2.14 to 2.28 Å"}, "shortest_distances_of_other_pairs_Å": {"Mn–Sn": 2.89, "Mn–Fe": 3.01, "Mn–Mn": 3.67, "Fe–Sn": 3.74}, "lowest_mixture_of_other_formulas": [{"formula": "Mn3O4", "space_group": "I4_1/amd", "share_of_atoms": 0.35, "formation_energy_eV_per_atom": -2.061}, {"formula": "MnFe2O4", "space_group": "Fd-3m", "share_of_atoms": 0.35, "formation_energy_eV_per_atom": -1.826}, {"formula": "SnO2", "space_group": "P4_2/mnm", "share_of_atoms": 0.3, "formation_energy_eV_per_atom": -1.968, "structure_is_from": "the Materials Project"}], "energy_above_that_mixture_meV_per_atom": 73}, "notes_on_the_results": {"notes": ["Through its 6 O, Mn1 shares a face with 1 Fe, edges with 3 Sn, and corners with 6 Mn (Mn–O–Mn 125 to 133°) and 3 Fe. Through its 6 O, Mn2 shares a face with 1 Sn, edges with 3 Fe, and corners with 6 Mn (Mn–O–Mn 125 to 133°) and 3 Sn. Through its 6 O, Fe shares a face with 1 Mn, edges with 3 Mn, and corners with 3 Mn and 6 Sn. Through its 6 O, Sn shares a face with 1 Mn, edges with 3 Mn, and corners with 3 Mn and 6 Fe.", "Occupations of the d shells' natural orbitals, out of 1 for each spin, with U = 2.5 eV on Fe and 1.7 eV on Mn: Mn1, majority 0.99 × 3, 0.96 × 2 and minority 0.10, 0.09, 0.04, 0.03 × 2; Mn2, majority 1.00, 0.99 × 2, 0.98, 0.53 and minority 0.22, 0.14, 0.07, 0.06, 0.05; Fe, majority 1.00 × 3, 0.99 × 2 and minority 0.25, 0.23, 0.12, 0.11, 0.08.", "The electrons with a U may settle in several states, and this is the lowest that a search found in this cell.", "The band gap is indirect, from Γ to the zone-boundary point k = (0.5, 0, −0.5). Both edges of the gap belong to the majority spin. The least direct gap within one spin lies at a point near k = (−0.28, 0.43, 0.13). Here k is in the reciprocal axes of the conventional cell."]}, "run_times": {"relaxation_and_ground_state": ["The learned potential PET-OMat, first guess at the structure, which DFT may not use (10 atoms): 11 s on 4 vCPUs (AMD EPYC).", "r²SCAN+U single point, 5 runs (10 atoms, spin-polarised): from 15 s (48 k-points, light settings) to 72 s (100 k-points) on 4 vCPUs (AMD EPYC), summing to 3.2 min.", "r²SCAN+U single point, 44 runs (spin-polarised): from 10 s (10 atoms, 180 k-points, light settings) to 76 s (10 atoms, 810 k-points) on 16 vCPUs, summing to 16 min.", "r²SCAN+U search for the lowest filling of the orbitals, 2 runs (10 atoms, 3×3×3 k-mesh, spin-polarised, light settings): 16 to 69 s each on 4 vCPUs (AMD EPYC).", "r²SCAN+U relaxation, 9 runs (spin-polarised): from 29 s (10 atoms, 7×7×7 k-mesh, 2 steps) to 1.7 min (20 atoms, 90 k-points, 16 steps) on 16 vCPUs (AMD EPYC), summing to 8.1 min.", "r²SCAN+U single point (10 atoms, 180 k-points, spin-polarised, light settings): 23 s on 16 vCPUs (AMD EPYC).", "r²SCAN+U single point with band energies, 4 runs (10 atoms, spin-polarised): from 12 s (5×5×5 k-mesh, bands at 19 k-points) to 46 s (392 k-points, bands at 585 k-points) on 16 vCPUs (AMD EPYC), summing to 1.7 min.", "r²SCAN+U+SOC single point with band energies (10 atoms, 5×5×5 k-mesh, bands at 19 k-points): 36 s on 16 vCPUs (AMD EPYC).", "Together these used 7.5 vCPU-hours."]}}